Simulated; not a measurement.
{"property": "migration barrier of a dopant or an impurity", "host": "Mo", "host_structure": "bcc", "guest": "O", "defect": "interstitial O", "definition": "The highest point of the lowest path that was found on which the guest can travel without end in at least one direction, counted from the defect's lowest form (a form is a relaxed local minimum). As for diffusion in equilibrium, the path needn't pass through that form, though a guest that starts there has to get out of it first. The guest may take a host atom's site while that atom stays beside it (within 3.3 Å for the lowest form, unless the path has a lower one, and about 4.7 Å on the way). It leaves out the energy to form the defect, and any trapping at others.", "method": "Plane-wave PAW DFT in our DFT code, on the host's r²SCAN lattice, with the supercell fixed and all atoms free. Forms were relaxed from many starts and joined by climbing-image elastic bands, in r²SCAN at 420 eV, in 128 sites with 2×2×2 k-points. In all it took 7 relaxations and 2 bands in r²SCAN. r²SCAN's barrier is from single points on the deciding structures, at 520 eV with 4×4×4 k-points. It has no spin polarisation. There is no zero-point, thermal, spin–orbit or added dispersion term.", "known_errors": "r²SCAN missed 13 measured barriers of H, C, N and O in elemental metals by 0.18 eV on average (at worst 0.60 too high). No compound was checked. The search can miss a lower form or path. A second one, with other random starts and twice the effort, moved 3 of 97 barriers by over 0.1 eV. VASP, on the same structures, came within 0.02 eV of 18 r²SCAN barriers of closed-shell defects in hosts with a gap, on average, and 0.11 at worst.", "migration_barrier_eV": {"r2SCAN": 0.05}, "r2SCAN_barrier_is_for_travel": "in all three dimensions", "directions": {"about": "These are r²SCAN's as relaxed, and those by extent count from form A. Directions and planes are in the conventional cell, and stand for their equivalents, which together may span more dimensions than one path does. All but the lowest had a lighter search, and so are upper bounds.", "r2SCAN_barriers_by_extent_of_travel_eV": {"in all three dimensions": 0.01}}, "path": {"about": "Structures and energies here are r²SCAN's as relaxed, before the final single points, and energies count from form A. A letter stands for all of a form's copies by symmetry, and a hop may be taken either way. Up to five of the lowest forms are listed, with those on the path. Other atoms than those named may lie well off their sites.", "forms": {"A": {"r2SCAN_energy_eV": 0.0, "is": "O between the sites. Nearest to the guest are 4 Mo at 1.96 Å."}, "B": {"r2SCAN_energy_eV": 0.01, "is": "O between the sites. Nearest to the guest are 5 Mo at 1.93 to 2.25 Å."}}, "hops": [{"hop": 1, "between": ["A", "B"], "largest_moves": "O by 0.6 Å", "r2SCAN_energies_along_it_eV": [0.0, 0.0, 0.01, 0.01, 0.01], "is_the_highest": true}], "a_sequence_of_hops_that_repeats": [1, 1], "at_the_highest_saddle": "Nearest to the guest are 5 Mo at 1.93 to 2.25 Å."}, "r2SCAN_as_relaxed_by_sites_in_the_supercell_eV": {"128": 0.01}, "structures": {"about": "The cells are the host's r²SCAN ones. The atoms are those within 4.5 Å of the guest, in Å from it, as r²SCAN relaxed them. The saddle needn't lie beside the lowest form.", "space_group": "Im-3m (229)", "conventional_cell_ang": [[3.151, 0.0, 0.0], [0.0, 3.151, 0.0], [0.0, 0.0, 3.151]], "supercell_ang": [[0.0, 12.605, 0.0], [12.605, 0.0, 0.0], [0.0, 0.0, -12.605]], "lowest_form": ["O 0.00 0.00 0.00", "Mo 1.76 0.00 0.86", "Mo -1.76 0.00 0.86", "Mo 0.00 1.76 -0.86", "Mo 0.00 -1.76 -0.86", "Mo 0.00 1.60 2.42", "Mo 0.00 -1.61 2.42", "Mo 1.60 0.00 -2.42", "Mo -1.61 0.00 -2.42", "Mo 1.59 3.16 0.79", "Mo -1.59 3.16 0.79", "Mo 3.16 1.59 -0.80", "Mo -3.16 1.59 -0.80", "Mo 3.16 -1.59 -0.80", "Mo -3.16 -1.59 -0.80", "Mo 1.59 -3.17 0.79", "Mo -1.59 -3.17 0.79", "Mo 1.58 0.00 3.95", "Mo -1.58 0.00 3.95", "Mo 0.00 1.58 -3.95", "Mo 0.00 -1.58 -3.95", "Mo 1.59 3.18 -2.38", "Mo -1.59 3.18 -2.38", "Mo 3.18 1.59 2.38", "Mo -3.18 1.59 2.38", "Mo 3.18 -1.59 2.38", "Mo -3.18 -1.59 2.38", "Mo 1.59 -3.18 -2.38", "Mo -1.59 -3.18 -2.38"], "highest_saddle": ["O 0.00 0.00 0.00", "Mo 1.91 -0.21 0.22", "Mo -1.91 -0.21 0.22", "Mo 0.00 1.46 -1.46", "Mo 0.00 -1.74 -1.41", "Mo 0.00 1.42 1.75", "Mo 0.00 -1.80 1.80", "Mo 1.60 -0.17 -2.99", "Mo -1.60 -0.17 -2.99", "Mo 1.60 3.00 0.18", "Mo -1.60 3.00 0.18", "Mo 1.59 -3.33 0.19", "Mo -1.59 -3.33 0.19", "Mo 1.59 -0.18 3.34", "Mo -1.59 -0.18 3.34", "Mo 3.18 1.42 -1.41", "Mo -3.18 1.42 -1.41", "Mo 3.19 -1.77 -1.41", "Mo -3.19 -1.77 -1.41", "Mo 3.19 1.41 1.77", "Mo -3.19 1.41 1.77", "Mo 3.20 -1.77 1.78", "Mo -3.20 -1.77 1.78"]}, "warnings_in_any_run_including_those_set_aside": {"cutoff_below_recommended": "The cutoff of 420 eV is below the recommended 500 eV.", "barrier_in_doubt": "The path is highest at an end point, so it has no barrier, to the accuracy of force_tolerance."}, "run_times": ["a stretch of the search, which is many r²SCAN relaxations and elastic bands, in our DFT code (129 atoms): 1,955 s on 32 vCPUs (AMD EPYC).", "r²SCAN single point, at the higher cutoff and on the finer mesh, in our DFT code, 3 runs (129 atoms): 357 to 391 s each on 16 vCPUs (AMD EPYC).", "r²SCAN single point, at the higher cutoff and on the finer mesh, in our DFT code, 3 runs (129 atoms): 436 to 528 s each on 32 vCPUs (AMD EPYC)."]}